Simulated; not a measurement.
{"formula": "Ta3SBr7", "space_group": "Cm", "property": "point defect", "of": {"defect": "F on Br's site", "site": ["Br", "4b", 0.1819, 0.2534, 0.2686]}, "method": {"name": "r²SCAN+rVV10 supercell at one k-point, searched from several starting structures in PBEsol, corrected for its size, and set against HSE06's band edges", "program": "VASP 6.6.1, with our DFT code for the band edges and the permittivity, and pydefect 0.10.1 for the correction"}, "notes": ["Br₂ and F₂ are taken as no richer than at 1000 K and 1 bar, and all else is at 0 K."], "caution": "Some of these results are doubtful; see the notes after them.", "structure": {"cell": {"a": 12.271, "b": 7.081, "c": 8.775, "beta": 133.88}, "sites": [["Ta", "2a", 0, 0, 0], ["Ta", "4b", 0.2015, 0.2007, 0.0014], ["S", "2a", -0.0016, 0, 0.7253], ["Br", "2a", 0.4367, 0, 0.2709], ["Br", "2a", 0.5209, 0, 0.7766], ["Br", "2a", 0.91, 0, 0.2203], ["Br", "4b", 0.1819, 0.2534, 0.2686], ["Br", "4b", 0.2736, 0.2463, 0.7758]], "relaxed_in": "r²SCAN+rVV10", "starting_structure": "a calculated one from the Materials Project"}, "values": {"host_band_gap_eV": 1.58, "stable_charges": [1, 0], "transition_levels": [{"charges": "+1/0", "above_valence_band_eV": 0.19, "below_conduction_band_eV": 1.4}], "formation_energy_with_fermi_level_at_valence_band_top_eV": {"+1": 0.35, "0": 0.54}, "formation_energy_with_fermi_level_in_mid_gap_eV": 0.54, "growth_for_these_energies": {"favours_the_defect": "most", "chemical_potentials_from_elements_at_0_K_eV": {"F": -4.11, "Br": -1.31}, "in_equilibrium_with": ["solid Ta₃Br₇ from the Materials Project", "solid TaF₅ from the Materials Project", "solid Ta₅S₈ (structure by analogy)"]}, "unpaired_electrons": {"+1": 1, "0": 0}, "capture_of_a_carrier": {"charge_before": 1, "captures": "electron", "zero_phonon_line_eV": 1.4, "relaxation_energy_eV": 0.25, "mean_phonon_energy_meV": 27, "huang_rhys_factor": 9.1, "classical_barrier_to_nonradiative_capture_eV": 1.34, "emission_peak_if_radiative_eV": 1.15, "emission_width_at_300_K_eV": 0.28}}, "ground_state": {"method": "r²SCAN+rVV10", "program": "our DFT code", "energy_above_hull_meV_per_atom": 0, "magnetic_order": "none"}, "notes_on_the_results": {"notes": ["Charges from +2 to −2 were calculated, in a supercell of 55 atoms whose images lie 11.3 Å apart. There, at one mean-value k-point, away from Γ, VASP relaxed 17 defect structures with PBEsol, and then, with r²SCAN+rVV10, the best at each charge that the defect held. A relaxation stops, often at its first step in the second functional, once it is predicted to gain under 4 meV more in the first or 8 meV in the second, and that gain is counted. One that runs out of steps may have up to 50 meV left. The size correction (after Kumagai and Oba) uses a static permittivity of 4.7 to 8.7 by axis. Of three sites it is on the one that is lowest at a charge of 0, by 0.00 and 0.19 eV in PBEsol. Its other charges were started only there, and on another site its levels may differ. Of the five sites that Br has, only three were calculated.", "Aligned by the mean electrostatic potential, HSE06's valence-band top lies 0.31 eV below r²SCAN+rVV10's, and its conduction-band bottom 0.28 eV above r²SCAN+rVV10's, whose gap is 0.99 eV with the supercell's settings. These values leave out spin–orbit coupling, which hardly changes the ground state's gap. Unless it is said below, a deep level stays put while those edges move, so its depth changes by that edge's shift.", "At a charge of 0, it has 2 Ta at 2.09 Å, where Br had 2 Ta at 2.54 Å, and lies 0.6 Å off the site. At a charge of +1, with one unpaired electron and 72% of the atoms' spin on two Ta, it has 2 Ta at 2.08 Å, where Br had 2 Ta at 2.54 Å, and lies 0.7 Å off the site.", "At a charge of +1 the defect can capture an electron from the conduction-band bottom, which frees 1.40 eV. The atoms then move, by 2.1 amu^½ Å in mass-weighted distance, and give 0.25 eV to phonons, so the emission peaks at 1.15 eV. Of that relaxation, 0.05 eV is the correction for the cell's size, mostly for the ions' polarisation beyond it. The motion and its forces are only those within the cell. By the forces that set off that motion, the phonons' mean energy is 27 meV, and so the Huang–Rhys factor is 9.1. That makes the band 0.19 eV wide at half its height in the cold, and 0.28 eV at 300 K. The two states' parabolas cross 1.3 eV up, which is the classical barrier to capture without light. Any error in HSE06's gap passes into these energies. Stiff modes rule the phonons' mean energy, so the Huang–Rhys factor is a lower bound. In our tests in GaN, this method's emission peaks were 0.15 to 0.9 eV too low.", "The level (+1/0) lies inside r²SCAN's own valence band, and would leave the gap if it moved with that edge to HSE06's. An electron that might trap itself beside it wasn't sought. Only the nearest neighbours are listed, so longer bonds may be left out.", "The remaining notes are on the crystal's structure and ground state.", "At its size, the gap in r²SCAN+rVV10 is typically 20 to 40% too narrow, by our tests, and can be under half the real one."], "on_the_method": {"known_error": "This sort of defect wasn't checked systematically, but donors' levels deeper than 0.1 eV were 0.4 eV from measured ones on average, and anion vacancies' 0.6 eV; formation energies were 0.5 eV off for Schottky and Frenkel pairs, nearly all in halides, and a like calculation of neutral oxygen vacancies was 0.8 eV off."}}, "run_times": {"this_property": ["Our DFT code, r²SCAN single point, 2 runs (11 atoms): 7 s (32 k-points) and 19 s (162 k-points) on 4 vCPUs (AMD EPYC).", "Our DFT code, r²SCAN single point with band energies (11 atoms, 32 k-points, bands at 77 k-points): 11 s on 16 vCPUs (AMD EPYC).", "Our DFT code, r²SCAN single point with band energies, 2 runs (11 atoms, 32 k-points): 10 s (bands at 15 k-points) and 14 s (bands at 31 k-points) on 4 vCPUs (AMD EPYC).", "Our DFT code, HSE06 single point with band energies (11 atoms, 4×4×4 k-mesh, bands at 3 k-points): 2.9 min on 16 vCPUs (Intel Xeon).", "Our DFT code, r²SCAN single point with band energies (11 atoms, 4×4×4 k-mesh, bands at 4 k-points): 16 s on 4 vCPUs (Intel Xeon).", "Our DFT code, r²SCAN DFPT Γ-point phonons, permittivity and Born charges with their ground state (11 atoms, 100 k-points, further k-points of its own for the field's response): 1.9 min on 16 vCPUs (Intel Xeon).", "pydefect, finite-size charge corrections, 14 runs: 2 to 4 s each on 4 vCPUs, summing to 41 s.", "Its runs, timed or not, include those on the perfect crystal, and any on an element, but not those behind its hull of competing phases."]}}